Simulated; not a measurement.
{"formula": "C20H30N2O6P2", "space_group": "P-1", "property": "band gap under pressure", "method": {"name": "r²SCAN+rVV10, from cells of slightly less and more volume with the shape and atoms relaxed, at 0 K", "program": "dft", "known_error": "In our tests of r²SCAN on nine mostly stiff crystals without moments, the gap's dE/d ln V was on average 1.0 eV from the measured one and its dE/dP 7 meV per GPa, though a soft crystal's error per GPa can be many times that."}, "notes": ["The remaining notes are on the crystal's structure and ground state.", "In a crystal of molecules, the gap in r²SCAN+rVV10 was typically 35 to 45% narrower than by G₀W₀ in our tests."], "structure": {"cell": {"a": 7.244, "b": 8.343, "c": 9.474, "alpha": 95.02, "beta": 96.85, "gamma": 106.81}, "sites": [["C", "2i", 0.0016, 0.195, 0.2286], ["C", "2i", 0.0834, 0.8711, 0.3791], ["C", "2i", 0.0916, 0.7682, 0.2583], ["C", "2i", 0.1552, 0.9184, 0.8861], ["C", "2i", 0.2724, 0.7547, 0.2327], ["C", "2i", 0.2679, 0.5227, 0.5884], ["C", "2i", 0.2891, 0.6417, 0.1065], ["C", "2i", 0.3885, 0.5722, 0.7349], ["C", "2i", 0.4142, 0.9495, 0.4476], ["C", "2i", 0.4362, 0.8482, 0.3293], ["H", "2i", 0.0497, 0.7955, 0.6682], ["H", "2i", 0.0401, 0.2979, 0.8158], ["H", "2i", 0.0555, 0.1153, 0.598], ["H", "2i", 0.1289, 0.1496, 0.2431], ["H", "2i", 0.1057, 0.9151, 0.9905], ["H", "2i", 0.1193, 0.5238, 0.5971], ["H", "2i", 0.1759, 0.6322, 0.016], ["H", "2i", 0.19, 0.0488, 0.8633], ["H", "2i", 0.2889, 0.8822, 0.893], ["H", "2i", 0.2629, 0.3961, 0.5439], ["H", "2i", 0.3286, 0.4877, 0.8112], ["H", "2i", 0.3277, 0.6099, 0.5143], ["H", "2i", 0.4014, 0.7014, 0.7782], ["H", "2i", 0.4311, 0.6866, 0.07], ["H", "2i", 0.4194, 0.1565, 0.6853], ["P", "2i", 0.2684, 0.4282, 0.1383], ["O", "2i", 0.0636, 0.3678, 0.1921], ["O", "2i", 0.2931, 0.3241, 0.0116], ["O", "2i", 0.4158, 0.4353, 0.278], ["N", "2i", 0.2396, 0.9601, 0.4727]], "relaxed_in": "r²SCAN+rVV10", "starting_structure": "a measured one from the Crystallography Open Database"}, "values": {"gap_slope_with_pressure_meV_per_GPa": null, "gap_slope_with_log_volume_eV": null, "least_direct_gap_slope_with_log_volume_eV": null, "hydrostatic_bulk_modulus_GPa": null}, "ground_state": {"method": "r²SCAN+rVV10", "program": "dft", "energy_above_hull_meV_per_atom": 168, "band_gap_eV": 3.62, "magnetic_order": "none"}, "notes_on_the_results": {"notes": ["Under pressure the structure rearranges, with atoms moving by up to 0.13 Å, so the numbers that follow may be far off, and don't count as results. With 2% less and more volume (steps of 0.02 in ln V), and the shape and atoms relaxed, the pressure changes by +0.25 and −0.21 GPa, which is a bulk modulus of 11.7 GPa. Each 1% of volume changes a by 0.35%, b by 0.46% and c by 0.26%, and the angles too. The r²SCAN+rVV10 gap changes by −9 meV when squeezed and by +9 meV when stretched, so dE/d ln V is 0.46 eV and dE/dP is −39.7 meV per GPa. The gap stays direct, so the least direct gap has nearly the same slope.", "The remaining notes are on the crystal's structure and ground state.", "Its volume ends 5% smaller than in the measured structure from which it began. The calculation leaves out thermal and zero-point expansion."]}, "run_times": {"this_property": ["r²SCAN+rVV10 relaxation in a fixed cell, 11 runs (60 atoms, 75 k-points): from 28 s (1 step) to 2.8 min (8 steps) on 16 vCPUs (Intel Xeon), summing to 20 min.", "r²SCAN+rVV10 single point with band energies, 3 runs (60 atoms, 24 k-points): from 14 s (bands at 66 k-points) to 29 s (bands at 81 k-points) on 16 vCPUs, summing to 69 s.", "Together these used 5.6 vCPU-hours."]}}